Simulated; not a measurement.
{"formula": "La3Mg7Sn4", "space_group": "C2/m", "property": "relaxed structure and formation energy", "method": {"name": "r²SCAN", "program": "dft", "known_error": "On alloys and other crystals with few anions or none in our tests, it missed measured formation enthalpies by 0.05 eV per atom and volumes by 1.5% on average. Its competing phases and elements may have used any of our builds. Put on one zero, their energies agreed within 0.13 meV per atom in nine of ten, but about one magnetic run in fifty ended in another state."}, "notes": ["A learned potential took the relaxation's first steps, and DFT finished it. No distortion of lower symmetry was looked for, except any that an order of spins or orbitals brings, so the crystal may be unstable against one.", "The values with spin–orbit coupling rest on a further run, with no atom moved. All the others leave it out.", "The hull is built from a list of measured and predicted phases of these elements, in the same method. Most of those were relaxed by a learned potential and then loosely by DFT, which in a few left the potential's cell as it was.", "The states at the Fermi level are averaged over about 0.1 eV.", "A label such as La1 counts that element's sites, in the structure's order.", "The formation energy is relative to double hcp La, hcp Mg and grey Sn.", "Our list of phases has no other structure of this formula, so none was compared.", "r²SCAN puts grey tin, the reference for Sn, about 0.1 eV per atom too far below white tin, the metal (against the real difference in Mehl et al., arXiv:2010.07168). So a metal's formation energy can be about 0.1 eV too high for each Sn atom, as our fit to measured intermetallics also finds, with a wide scatter. That changes its energy above the hull only where elemental Sn is a competing phase."], "values": {"formation_energy_eV_per_atom": -0.518, "energy_above_hull_meV_per_atom": 12, "cohesive_energy_eV_per_atom": 3.15, "band_gap_eV": 0.0, "states_at_fermi_level_per_eV_per_atom": 0.29, "unenhanced_sommerfeld_coefficient_mJ_per_K2_per_mol_of_atoms": 0.69, "density_g_per_cm3": 4.8, "volume_Å3_per_atom": 26.26, "magnetic_order": "none", "formation_energy_with_spin_orbit_eV_per_atom": -0.519, "band_gap_with_spin_orbit_eV": 0.0, "states_at_fermi_level_with_spin_orbit_per_eV_per_atom": 0.29, "dimensions_of_bonding": 3, "is_polar": false, "nearest_neighbours_Å": {"Mg–Sn": 2.86, "La–Sn": 3.4}, "neighbours": {"La1": "6 Sn (2 at 3.40 and 4 at 3.49 Å) and 6 Mg (4 at 3.82 and 2 at 3.87 Å)", "La2": "4 Sn (2 at 3.42 and 2 at 3.44 Å) and 10 Mg at 3.46 to 3.69 Å", "Mg1": "2 Sn at 3.04 Å, 6 Mg (4 at 3.18 and 2 at 3.20 Å) and 4 La at 3.62 Å", "Mg2": "3 Sn (2 at 2.96 and 1 at 3.09 Å), 5 Mg (2 at 3.16, 1 at 3.20 and 2 at 3.62 Å) and 4 La (2 at 3.47, 1 at 3.66 and 1 at 3.87 Å)", "Mg3": "4 Sn (2 at 2.86, 1 at 2.92 and 1 at 2.94 Å), 1 Mg at 3.23 Å and 5 La (2 at 3.49, 1 at 3.69 and 2 at 3.82 Å) [2 more Mg at 3.62 Å]", "Mg4": "3 Sn (1 at 2.87 and 2 at 3.00 Å), 5 Mg (2 at 3.16, 2 at 3.18 and 1 at 3.23 Å) and 2 La at 3.46 and 3.54 Å", "Sn1": "6 Mg at 2.86 to 3.04 Å and 3 La (1 at 3.40 and 2 at 3.44 Å)", "Sn2": "5 Mg at 2.87 to 3.09 Å and 4 La (2 at 3.42 and 2 at 3.49 Å)"}, "lowest_mixture_of_other_formulas": [{"formula": "La4Mg7Sn6", "space_group": "C2/m", "share_of_atoms": 0.607, "formation_energy_eV_per_atom": -0.622, "structure_is_by_analogy": true}, {"formula": "LaMgSn", "space_group": "I4/mmm", "share_of_atoms": 0.214, "formation_energy_eV_per_atom": -0.706, "structure_is_by_analogy": true}, {"formula": "Mg", "share_of_atoms": 0.179}], "energy_above_that_mixture_meV_per_atom": 12}, "structure": {"cell": {"a": 17.538, "b": 4.681, "c": 10.891, "beta": 124.69}, "sites": [["La", "2a", 0, 0, 0], ["La", "4i", 0.3092, 0, 0.3056], ["Mg", "2c", 0, 0, 0.5], ["Mg", "4i", 0.1552, 0, 0.4317], ["Mg", "4i", 0.3201, 0, 0.9775], ["Mg", "4i", 0.4919, 0, 0.6899], ["Sn", "4i", 0.1191, 0, 0.8398], ["Sn", "4i", 0.3462, 0, 0.7357]], "relaxed_in": "r²SCAN", "before_relaxation": {"source": "a calculated one from the Alexandria database", "space_group": "C2/m", "cell": {"a": 17.51, "b": 4.705, "c": 10.932, "beta": 124.95}, "sites": [["La", "2a", 0, 0, 0], ["La", "4i", 0.3079, 0, 0.3029], ["Mg", "2c", 0, 0, 0.5], ["Mg", "4i", 0.1553, 0, 0.4324], ["Mg", "4i", 0.3229, 0, 0.9789], ["Mg", "4i", 0.4913, 0, 0.6863], ["Sn", "4i", 0.1197, 0, 0.8394], ["Sn", "4i", 0.3469, 0, 0.7368]]}}, "notes_on_the_results": {"notes": ["The relaxed crystal is itself among the listed phases, one from Alexandria.", "No lower state came from starting with parallel or opposed spins."]}, "run_times": {"relaxation_and_ground_state": ["The learned potential PET-MAD, first guess at the structure, which DFT may not use (14 atoms): 11 s on 4 vCPUs (Intel Xeon).", "r²SCAN single point, 2 runs (14 atoms): 17 s (96 k-points, light settings) and 27 s (36 k-points, spin-polarised) on 4 vCPUs (AMD EPYC).", "r²SCAN single point, 9 runs: from 13 s (14 atoms, 288 k-points) to 31 s (28 atoms, 48 k-points, spin-polarised, light settings) on 16 vCPUs, summing to 2.9 min.", "r²SCAN relaxation (14 atoms, 120 k-points, 5 steps): 21 s on 16 vCPUs (AMD EPYC).", "r²SCAN single point with band energies (14 atoms, 135 k-points, bands at 178 k-points): 26 s on 16 vCPUs (AMD EPYC).", "r²SCAN single point with density of states (14 atoms, 72 k-points, 576-point k-mesh for the density of states): 16 s on 16 vCPUs (AMD EPYC).", "r²SCAN+SOC single point with density of states (14 atoms, 72 k-points, 576-point k-mesh for the density of states): 56 s on 16 vCPUs (AMD EPYC).", "Together these used 81 vCPU-minutes."]}}